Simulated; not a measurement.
{"formula": "Sr2TaIr4Ge3", "space_group": "P-4m2", "property": "optical response and colour of a metal", "method": {"name": "r²SCAN", "program": "dft", "known_error": "In our tests on 21 metals, its reflectance near 633 nm missed the measured one by 4 percentage points in the median, but by 19 to 28 in copper, TiN and AuAl₂, and in an earlier test by 38 in VN."}, "notes": ["The spectrum is that of independent particles, without local fields or spin–orbit coupling. The free electrons' damping isn't calculated, but taken as 0.1 eV. The transitions between bands are smeared by 0.1 eV, and their lifetimes, which would smooth peaks and dips, are left out.", "A reflectance is a flat surface's at normal incidence, and the colour is that of its mirror reflection in daylight. They and ε are means over polarisations. The film is free-standing and has that mean ε, and the sunlight is AM1.5G. The sphere is far smaller than the wavelength, and a value for a range is a mean over photon energy. The dip is the lowest clear local minimum from 390 to 750 nm, and its place is only rough.", "The lowest plasmon is taken as the first energy at which ε₁ rises through zero with an ε₂ under 2, or under 5 if that zero is sharp. The strongest peak of energy loss can lie far higher. Over 8 eV ε₁ often grazes zero, so the plasmon can be many eV wide, and another zero could have counted. Its energy hasn't been tested against measurement."], "values": {"unscreened_plasma_energy_of_free_electrons_eV": 2.61, "least_unscreened_plasma_energy_over_polarisations_eV": 1.09, "polarisation_of_plasmon_and_onset": "across c", "lowest_plasmon_eV": 15.21, "interband_onset_eV": null, "reflectance_percent": {"450 nm": 46, "550 nm": 40, "633 nm": 50, "650 nm": 51}, "permittivity_at_633_nm": {"ε1": 1.0, "ε2": 16}, "dip_in_reflectance": {"wavelength_nm": 520, "reflectance_percent": 37}, "interband_ε2": {"0.5 eV": 31, "0.75 eV": 27, "1 eV": 22, "1.25 eV": 22, "1.5 eV": 24, "2 eV": 15, "3 eV": 14, "5 eV": 8.4}, "colour_CIELAB": {"L*": 71, "a*": 10, "b*": -1, "C*": 10}, "sunlight_absorbed_by_an_opaque_piece_percent": 51, "daylight_through_a_10_nm_film_percent": 36, "width_of_hyperbolic_range_eV": 0.0, "absorption_of_a_small_sphere_in_water_um2_per_um3": {"400 to 700 nm": 14, "700 to 1350 nm": 5.1}, "mean_interband_ε2_from_800_to_2500_nm": 24}, "structure": {"cell": {"a": 4.221, "c": 10.798}, "sites": [["Sr", "2g", 0, 0.5, 0.2609], ["Ta", "1a", 0, 0, 0], ["Ir", "1c", 0.5, 0.5, 0.5], ["Ir", "1d", 0, 0, 0.5], ["Ir", "2g", 0, 0.5, 0.866], ["Ge", "1b", 0.5, 0.5, 0], ["Ge", "2g", 0, 0.5, 0.6227]], "relaxed_in": "r²SCAN", "starting_structure": "a calculated one from the Alexandria database"}, "ground_state": {"method": "r²SCAN", "program": "dft", "energy_above_hull_meV_per_atom": 80, "magnetic_order": "none"}, "notes_on_the_results": {"notes": ["The free electrons' plasma energy is 2.61 eV (3.1 across c and 1.1 along c). The plasmon is given for light polarised across c, where the crystal conducts best. That polarisation's ε₁ first rises through zero at 0.70 eV, but with an ε₂ of 25 that is too damped to count as a plasmon. The lowest zero that is sharp, or has little loss, is the plasmon at 15.21 eV.", "Up to 8 eV, the mean ε₂ of the transitions between bands has a local peak of 15 at 2.8 eV. For light polarised across c, the ε₂ of the transitions between bands is already over 1 at 0.3 eV, the lowest energy that is looked at, so no onset is given. A clear window, in which it stays under 1 just above the plasmon, is looked for only where the plasmon lies under 5 eV.", "At 633 nm, by axis, ε is 4.6 + 15i across c and −6.1 + 17i along c. Depending on the polarisation, it reflects 45% across c and 59% along c, a contrast of 14 points.", "Between 0.5 and 5 eV, a small sphere of it in water absorbs with its most prominent peak at 2.24 eV, where its cross-section for each volume is 17 μm² per μm³ and ε is −1.3 + 9.9i for the polarisation that absorbs most. By 5 eV that cross-section has risen further, to 53. The sphere's plasmon needs ε₁ near −3.5 and a small ε₂.", "From 1.60 eV to 2.28 eV, ε₁ is negative for one polarisation and positive for another, and that is the widest of several such stretches. But to count as hyperbolic it has to be larger in size than ε₂ in both, and no such range is 0.05 eV wide. Within that stretch it comes nearest at 1.77 eV, where ε is 6.3 + 18i across c and −9.9 + 27i along c."]}, "run_times": {"this_property": ["r²SCAN single point with independent-particle optics (10 atoms, 300 k-points, 75-point k-mesh for the optics, 165 bands, k·p interpolation between the k-points): 99 s on 4 vCPUs (Intel Xeon)."]}}